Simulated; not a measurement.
{"material": "Tl(0001) on SrMoO₄(001) (scheelite structure)", "family": "metal films on oxides and halides", "design": {"metal": "Tl(0001)", "substrate": "SrMoO4(001)"}, "interface": "Tl(0001) on SrMoO₄(001) (scheelite structure)", "metal_structure": "hcp", "model": "A clean film on a clean face, at 0 K. It is strained to a common cell with at least six of its atoms to a layer, and never to a smaller one or a multiple of that, even where the two lattices match, so it usually meets the face at many different sites. The work of adhesion is the work to part them, or twice the metal's surface energy if that is less. The contact angle follows from it by the Young–Dupré equation.", "method": "r²SCAN+rVV10 with PAW at 450 eV, in the DFT code. The learned potential PET-MAD searched for the face's reconstruction and the film's placing, and DFT relaxed the lowest that it found, with the ceramic's lower half held and the film's outer layers rigid. There is no dipole correction. Each material's crystal and surface energy, and an insulator's band edges, were calculated once beforehand, and aren't among this design's timed runs.", "check_against_measurements": {"summary": "The work of adhesion was compared with published wetting, mostly read at second hand (Harding 1970, Ogino 1973, Li 1992, Gladkikh 2015, and others). Nearly all is of liquid drops, whose works were divided by 0.78, the median ratio of the liquids' measured tensions to the calculated surface energies. On 46 pairs, changes were 0.73 J/m² off, against 0.84 for predicting none, but changes of substrate alone were no better than predicting none, and Fe, Co and Ni on silica came out about 1 J/m² too low. So the least change is supported only for a change of metal. A single contact angle, fitted to all pairs, does better, at 0.60. Pairs that reacted in the laboratory were left out, though some are allowed here, such as Ti on MgO. The angle was not scored, and the height and the barrier are unchecked. Three pairs that were found later, on Y₂O₃ and BaTiO₃, were missed by 0.4 to 0.6 J/m², and leave those figures nearly as they are. Only 16 of the listed crystals were compared, so the rest are unchecked, as are films of Sb, Bi and compounds.", "properties": {"work of adhesion": {"bar": "missed, with an error in a change of 0.73 J/m² where at most 0.45 was allowed, and 73% of signs right where 80% were needed", "least_change_taken_as_resolved": "0.8 J/m²"}}, "failed": {"a work of adhesion's change between two substrates": "an error in a change of 0.68 J/m², against a bar of 0.45 and 0.60 for predicting no change"}}, "known_limit": "The work to part is the strained film's, while the metal's surface energy is the unstrained one. The contact angle, the cap on the work of adhesion and any interface energy therefore mix the two, and may be biased where the strain changes the film's area by over 5%, as it does in this cell. The size of that bias wasn't calculated.", "warnings": ["A barrier below about 1 eV may be no barrier at all, since r²SCAN's Fermi level stops near its own conduction edge, which lies up to 0.8 eV below HSE06's.", "There is no Hubbard U, and no spin unless the metal is a magnet, so electrons that pass to the oxide's cations are poorly described."], "work_of_adhesion_J_per_m2": 0.37, "work_to_part_J_per_m2": 0.37, "work_to_part_before_sides_relax_J_per_m2": 0.38, "work_to_part_by_PET_MAD_J_per_m2": 0.3, "given_back_as_sides_relax_J_per_m2": {"film": 0.0, "ceramic": 0.01}, "contact_angle_degrees": 102, "metal_surface_energy_J_per_m2": 0.47, "ceramic_surface_energy_mean_of_both_faces_J_per_m2": 0.67, "first_layer_above_highest_ceramic_atom_angstrom": 2.8, "first_layer_to_nearest_ceramic_atom": {"Tl–O": {"least_angstrom": 2.93, "mean_angstrom": 3.25, "film_atoms": 15, "film_atoms_near_the_least": 11, "near_means_within_angstrom": 0.35}, "Tl–Sr": {"least_angstrom": 3.79, "mean_angstrom": 4.34, "film_atoms": 15, "film_atoms_near_the_least": 6, "near_means_within_angstrom": 0.35}, "Tl–Mo": {"least_angstrom": 3.99, "mean_angstrom": 4.4, "film_atoms": 15, "film_atoms_near_the_least": 7, "near_means_within_angstrom": 0.35}}, "in_the_top_angstrom_of_a_cell_of_the_bare_face": "2 O, 1 Sr and 1 Mo", "area_angstrom2": 145.0, "film_principal_strains": [-0.0239, -0.0608], "angle_as_laid_between_film_shortest_in_plane_bond_and_face_shortest_repeat_degrees": 12.5, "k_mesh": [2, 2, 1], "electron_barrier_with_HSE06_edges_eV": 0.7, "ceramic_HSE06_gap_on_its_mesh_eV": 5.23, "barrier_range_over_the_middle_atoms_eV": 0.13, "barrier_definition": "The bulk's HSE06 conduction edge, lined up on the electrostatic potential at the slab's middle atoms, less the slab's r²SCAN+rVV10 Fermi level. The range is the span of those atoms' line-ups. That span is between single sites of a thin, relaxed slab, and isn't the mean's error. In 173 test designs the innermost atoms alone moved the mean by at most about 0.25 eV.", "bulk_HSE06_and_r2SCAN_edges_seconds_on_16_CPUs": 236, "crystals": ["SrMoO₄ is indexed in I41/a, with a = 5.385 Å, c = 11.894 Å, as DFT relaxed it. It started from the Crystallography Open Database's entry 4001303, which PET-MAD relaxed first."], "structure_relaxed_by_PET_MAD": {"cell_angstrom": [[5.385, 10.769, 0.0], [-10.769, 5.385, 0.0], [0.0, 0.0, 33.299]], "elements": ["O", "O", "O", "O", "O", "O", "O", "O", "O", "O", "Sr", "Sr", "Sr", "Sr", "Sr", "Mo", "Mo", "Mo", "Mo", "Mo", "O", "O", "O", "O", "O", "O", "O", "O", "O", "O", "O", "O", "O", "O", "O", "O", "O", "O", "O", "O", "Sr", "Sr", "Sr", "Sr", "Sr", "Mo", "Mo", "Mo", "Mo", "Mo", "O", "O", "O", "O", "O", "O", "O", "O", "O", "O", "O", "O", "O", "O", "O", "O", "O", "O", "O", "O", "Sr", "Sr", "Sr", "Sr", "Sr", "Mo", "Mo", "Mo", "Mo", "Mo", "O", "O", "O", "O", "O", "O", "O", "O", "O", "O", "O", "O", "O", "O", "O", "O", "O", "O", "O", "O", "Sr", "Sr", "Sr", "Sr", "Sr", "Mo", "Mo", "Mo", "Mo", "Mo", "O", "O", "O", "O", "O", "O", "O", "O", "O", "O", "Tl", "Tl", "Tl", "Tl", "Tl", "Tl", "Tl", "Tl", "Tl", "Tl", "Tl", "Tl", "Tl", "Tl", "Tl", "Tl", "Tl", "Tl", "Tl", "Tl", "Tl", "Tl", "Tl", "Tl", "Tl", "Tl", "Tl", "Tl", "Tl", "Tl", "Tl", "Tl", "Tl", "Tl", "Tl", "Tl", "Tl", "Tl", "Tl", "Tl", "Tl", "Tl", "Tl", "Tl", "Tl", "Tl", "Tl", "Tl", "Tl", "Tl", "Tl", "Tl", "Tl", "Tl", "Tl", "Tl", "Tl", "Tl", "Tl", "Tl"], "positions_angstrom": [[-4.56, 9.26, 5.501], [-4.56, 14.645, 5.501], [0.824, 3.875, 5.501], [0.824, 9.26, 5.501], [-4.56, 3.875, 5.501], [-0.823, 6.898, 5.5], [-0.823, 12.282, 5.5], [-6.207, 6.898, 5.5], [-6.207, 12.282, 5.5], [-0.823, 1.513, 5.5], [-2.69, 10.77, 6.461], [-8.075, 5.385, 6.461], [-8.075, 10.77, 6.461], [2.694, 10.77, 6.461], [-2.69, 5.385, 6.461], [-5.383, 8.078, 6.497], [-5.383, 13.463, 6.497], [0.002, 2.693, 6.497], [0.002, 8.078, 6.497], [-5.383, 2.693, 6.497], [-1.293, 8.924, 7.417], [-6.678, 3.539, 7.417], [-6.678, 8.924, 7.417], [4.092, 8.924, 7.417], [-1.293, 3.539, 7.417], [-4.088, 7.231, 7.415], [-4.088, 12.615, 7.415], [-9.472, 7.231, 7.415], [1.297, 7.231, 7.415], [1.297, 12.615, 7.415], [-1.266, 6.171, 8.418], [-1.266, 11.555, 8.418], [-6.651, 6.171, 8.418], [-6.651, 11.555, 8.418], [-1.266, 0.786, 8.418], [-4.116, 9.984, 8.419], [-4.116, 15.368, 8.419], [1.269, 4.599, 8.419], [1.269, 9.984, 8.419], [-4.116, 4.599, 8.419], [-2.692, 8.077, 9.389], [-2.692, 13.461, 9.389], [-8.076, 8.077, 9.389], [2.693, 8.077, 9.389], [-2.692, 2.692, 9.389], [-5.384, 5.384, 9.388], [-5.384, 10.769, 9.388], [-10.768, 5.384, 9.388], [0.001, 5.384, 9.388], [0.001, 10.769, 9.388], [-0.756, 9.497, 10.367], [-6.14, 4.112, 10.367], [-6.14, 9.497, 10.367], [4.629, 9.497, 10.367], [-0.756, 4.112, 10.367], [-4.629, 6.657, 10.367], [-4.629, 12.041, 10.367], [-10.014, 6.657, 10.367], [0.756, 6.657, 10.367], [0.756, 12.041, 10.367], [-1.938, 6.653, 11.462], [-1.931, 12.032, 11.455], [-7.321, 6.649, 11.464], [-7.318, 12.034, 11.456], [-1.934, 1.268, 11.458], [-3.448, 9.507, 11.46], [-3.451, 14.889, 11.455], [1.938, 4.117, 11.458], [1.936, 9.502, 11.456], [-3.451, 4.122, 11.455], [-5.384, 8.075, 12.355], [-5.385, 13.461, 12.351], [0.004, 2.689, 12.354], [-0.002, 8.076, 12.353], [0.003, 13.459, 12.35], [-2.695, 5.384, 12.428], [-2.686, 10.769, 12.429], [-8.079, 5.381, 12.43], [-8.072, 10.768, 12.426], [2.694, 10.768, 12.424], [-3.959, 6.175, 13.412], [-3.946, 11.572, 13.41], [-9.344, 6.173, 13.412], [1.433, 6.179, 13.406], [1.432, 11.56, 13.409], [-1.421, 9.974, 13.407], [-6.818, 4.58, 13.409], [-6.805, 9.976, 13.405], [3.958, 9.976, 13.409], [-1.427, 4.587, 13.403], [-3.988, 8.907, 14.43], [-4.005, 14.273, 14.433], [1.402, 3.51, 14.443], [1.379, 8.884, 14.44], [-3.993, 3.504, 14.439], [-1.397, 7.254, 14.449], [-1.377, 12.639, 14.424], [-6.774, 7.246, 14.442], [-6.77, 12.649, 14.444], [-1.373, 1.883, 14.449], [-5.391, 5.367, 15.323], [-5.379, 10.778, 15.318], [-10.773, 5.376, 15.324], [0.0, 5.379, 15.309], [0.01, 10.773, 15.319], [-2.698, 8.082, 15.347], [-2.69, 13.452, 15.324], [-8.068, 8.074, 15.352], [2.683, 8.066, 15.345], [-2.68, 2.705, 15.349], [-3.522, 6.892, 16.369], [-3.472, 12.252, 16.36], [-8.873, 6.884, 16.381], [1.886, 6.857, 16.362], [1.921, 12.269, 16.38], [-1.895, 9.276, 16.374], [-7.286, 3.873, 16.363], [-7.252, 9.275, 16.368], [3.46, 9.272, 16.38], [-1.886, 3.913, 16.368], [3.836, 15.638, 19.119], [3.103, 12.414, 19.071], [7.82, 19.99, 19.1], [7.076, 16.77, 19.07], [1.343, 17.814, 19.08], [0.626, 14.588, 19.199], [-0.119, 11.356, 19.3], [4.558, 18.906, 19.11], [-1.201, 19.98, 19.064], [-1.899, 16.768, 19.108], [-2.603, 13.529, 19.088], [2.059, 21.059, 19.039], [6.354, 13.502, 19.147], [-5.113, 15.647, 19.287], [-0.475, 23.2, 19.212], [5.284, 16.853, 22.146], [4.558, 13.628, 22.153], [3.829, 10.396, 22.159], [8.495, 17.929, 22.133], [2.768, 19.006, 22.096], [2.051, 15.784, 22.146], [1.336, 12.556, 22.132], [5.983, 20.086, 22.157], [0.253, 21.156, 22.13], [-0.463, 17.931, 22.161], [-1.186, 14.702, 22.136], [3.453, 22.237, 22.154], [-2.97, 20.083, 22.13], [-3.684, 16.861, 22.133], [-4.424, 13.623, 22.147], [3.899, 15.66, 25.041], [3.181, 12.429, 25.041], [7.848, 19.967, 25.041], [7.13, 16.736, 25.041], [1.386, 17.813, 25.041], [0.668, 14.582, 25.041], [-0.05, 11.352, 25.041], [4.617, 18.89, 25.041], [-1.127, 19.967, 25.041], [-1.844, 16.736, 25.041], [-2.562, 13.506, 25.041], [2.104, 21.044, 25.041], [6.412, 13.506, 25.041], [-5.075, 15.66, 25.041], [-0.409, 23.198, 25.041], [5.215, 17.095, 27.799], [4.497, 13.865, 27.799], [3.78, 10.634, 27.799], [8.446, 18.172, 27.799], [2.702, 19.249, 27.799], [1.985, 16.018, 27.799], [1.267, 12.788, 27.799], [5.933, 20.326, 27.799], [0.19, 21.403, 27.799], [-0.528, 18.172, 27.799], [-1.246, 14.942, 27.799], [3.42, 22.48, 27.799], [-3.041, 20.326, 27.799], [-3.759, 17.095, 27.799], [-4.477, 13.865, 27.799]]}, "structure_relaxed_by_DFT": {"cell_angstrom": [[5.385, 10.769, 0.0], [-10.769, 5.385, 0.0], [0.0, 0.0, 33.299]], "elements": ["O", "O", "O", "O", "O", "O", "O", "O", "O", "O", "Sr", "Sr", "Sr", "Sr", "Sr", "Mo", "Mo", "Mo", "Mo", "Mo", "O", "O", "O", "O", "O", "O", "O", "O", "O", "O", "O", "O", "O", "O", "O", "O", "O", "O", "O", "O", "Sr", "Sr", "Sr", "Sr", "Sr", "Mo", "Mo", "Mo", "Mo", "Mo", "O", "O", "O", "O", "O", "O", "O", "O", "O", "O", "O", "O", "O", "O", "O", "O", "O", "O", "O", "O", "Sr", "Sr", "Sr", "Sr", "Sr", "Mo", "Mo", "Mo", "Mo", "Mo", "O", "O", "O", "O", "O", "O", "O", "O", "O", "O", "O", "O", "O", "O", "O", "O", "O", "O", "O", "O", "Sr", "Sr", "Sr", "Sr", "Sr", "Mo", "Mo", "Mo", "Mo", "Mo", "O", "O", "O", "O", "O", "O", "O", "O", "O", "O", "Tl", "Tl", "Tl", "Tl", "Tl", "Tl", "Tl", "Tl", "Tl", "Tl", "Tl", "Tl", "Tl", "Tl", "Tl", "Tl", "Tl", "Tl", "Tl", "Tl", "Tl", "Tl", "Tl", "Tl", "Tl", "Tl", "Tl", "Tl", "Tl", "Tl", "Tl", "Tl", "Tl", "Tl", "Tl", "Tl", "Tl", "Tl", "Tl", "Tl", "Tl", "Tl", "Tl", "Tl", "Tl", "Tl", "Tl", "Tl", "Tl", "Tl", "Tl", "Tl", "Tl", "Tl", "Tl", "Tl", "Tl", "Tl", "Tl", "Tl"], "positions_angstrom": [[-4.56, 9.26, 5.501], [-4.56, 14.645, 5.501], [0.824, 3.875, 5.501], [0.824, 9.26, 5.501], [-4.56, 3.875, 5.501], [-0.823, 6.898, 5.5], [-0.823, 12.282, 5.5], [-6.207, 6.898, 5.5], [-6.207, 12.282, 5.5], [-0.823, 1.513, 5.5], [-2.69, 10.77, 6.461], [-8.075, 5.385, 6.461], [-8.075, 10.77, 6.461], [2.694, 10.77, 6.461], [-2.69, 5.385, 6.461], [-5.383, 8.078, 6.497], [-5.383, 13.463, 6.497], [0.002, 2.693, 6.497], [0.002, 8.078, 6.497], [-5.383, 2.693, 6.497], [-1.293, 8.924, 7.417], [-6.678, 3.539, 7.417], [-6.678, 8.924, 7.417], [4.092, 8.924, 7.417], [-1.293, 3.539, 7.417], [-4.088, 7.231, 7.415], [-4.088, 12.615, 7.415], [-9.472, 7.231, 7.415], [1.297, 7.231, 7.415], [1.297, 12.615, 7.415], [-1.266, 6.171, 8.418], [-1.266, 11.555, 8.418], [-6.651, 6.171, 8.418], [-6.651, 11.555, 8.418], [-1.266, 0.786, 8.418], [-4.116, 9.984, 8.419], [-4.116, 15.368, 8.419], [1.269, 4.599, 8.419], [1.269, 9.984, 8.419], [-4.116, 4.599, 8.419], [-2.692, 8.077, 9.389], [-2.692, 13.461, 9.389], [-8.076, 8.077, 9.389], [2.693, 8.077, 9.389], [-2.692, 2.692, 9.389], [-5.384, 5.384, 9.388], [-5.384, 10.769, 9.388], [-10.768, 5.384, 9.388], [0.001, 5.384, 9.388], [0.001, 10.769, 9.388], [-0.756, 9.497, 10.367], [-6.14, 4.112, 10.367], [-6.14, 9.497, 10.367], [4.629, 9.497, 10.367], [-0.756, 4.112, 10.367], [-4.629, 6.657, 10.367], [-4.629, 12.041, 10.367], [-10.014, 6.657, 10.367], [0.756, 6.657, 10.367], [0.756, 12.041, 10.367], [-1.935, 6.634, 11.414], [-1.935, 12.017, 11.414], [-7.321, 6.634, 11.415], [-7.319, 12.019, 11.416], [-1.934, 1.25, 11.415], [-3.45, 9.518, 11.415], [-3.451, 14.902, 11.415], [1.936, 4.132, 11.415], [1.935, 9.518, 11.415], [-3.451, 4.134, 11.412], [-5.385, 8.077, 12.38], [-5.386, 13.462, 12.383], [0.002, 2.69, 12.381], [-0.001, 8.077, 12.379], [-0.001, 13.46, 12.379], [-2.693, 5.383, 12.413], [-2.692, 10.768, 12.415], [-8.078, 5.383, 12.414], [-8.077, 10.768, 12.414], [2.693, 10.768, 12.414], [-3.958, 6.183, 13.377], [-3.958, 11.569, 13.378], [-9.343, 6.181, 13.38], [1.426, 6.183, 13.376], [1.429, 11.567, 13.379], [-1.427, 9.97, 13.379], [-6.813, 4.584, 13.378], [-6.811, 9.972, 13.38], [3.957, 9.971, 13.38], [-1.427, 4.583, 13.375], [-3.991, 8.929, 14.345], [-3.995, 14.306, 14.351], [1.398, 3.54, 14.352], [1.386, 8.922, 14.347], [-3.99, 3.54, 14.339], [-1.398, 7.226, 14.345], [-1.39, 12.614, 14.344], [-6.774, 7.227, 14.343], [-6.78, 12.618, 14.356], [-1.386, 1.847, 14.348], [-5.385, 5.378, 15.356], [-5.383, 10.776, 15.36], [-10.772, 5.38, 15.362], [0.001, 5.384, 15.349], [0.003, 10.775, 15.359], [-2.695, 8.077, 15.252], [-2.691, 13.459, 15.254], [-8.069, 8.076, 15.254], [2.682, 8.074, 15.259], [-2.687, 2.701, 15.249], [-3.508, 6.901, 16.273], [-3.489, 12.277, 16.277], [-8.872, 6.895, 16.278], [1.87, 6.893, 16.277], [1.899, 12.294, 16.279], [-1.885, 9.253, 16.276], [-7.272, 3.867, 16.277], [-7.254, 9.25, 16.278], [3.472, 9.258, 16.286], [-1.883, 3.887, 16.266], [3.82, 15.612, 19.092], [3.145, 12.37, 19.094], [7.816, 19.938, 19.184], [7.103, 16.707, 19.123], [1.329, 17.776, 19.152], [0.614, 14.516, 18.997], [-0.087, 11.32, 19.125], [4.581, 18.859, 19.06], [-1.193, 19.938, 19.148], [-1.912, 16.697, 18.952], [-2.597, 13.463, 19.243], [2.09, 21.003, 19.036], [6.351, 13.46, 19.065], [-5.112, 15.603, 19.104], [-0.439, 23.184, 18.948], [5.246, 16.903, 22.036], [4.549, 13.67, 22.044], [3.849, 10.447, 22.063], [8.516, 17.961, 22.032], [2.739, 19.047, 22.051], [2.022, 15.8, 22.037], [1.318, 12.579, 21.996], [5.988, 20.112, 22.067], [0.249, 21.202, 21.999], [-0.517, 17.968, 22.055], [-1.171, 14.754, 22.028], [3.482, 22.273, 22.071], [-3.014, 20.121, 22.098], [-3.696, 16.872, 21.972], [-4.45, 13.646, 22.039], [3.9, 15.664, 24.909], [3.182, 12.433, 24.909], [7.849, 19.972, 24.909], [7.131, 16.741, 24.909], [1.387, 17.818, 24.909], [0.669, 14.587, 24.909], [-0.049, 11.356, 24.909], [4.618, 18.895, 24.909], [-1.126, 19.972, 24.909], [-1.844, 16.741, 24.909], [-2.562, 13.51, 24.909], [2.105, 21.049, 24.909], [6.413, 13.51, 24.909], [-5.074, 15.664, 24.909], [-0.408, 23.203, 24.909], [5.216, 17.1, 27.668], [4.498, 13.869, 27.668], [3.78, 10.638, 27.668], [8.447, 18.177, 27.668], [2.703, 19.254, 27.668], [1.986, 16.023, 27.668], [1.268, 12.792, 27.668], [5.934, 20.331, 27.668], [0.191, 21.408, 27.668], [-0.527, 18.177, 27.668], [-1.245, 14.946, 27.668], [3.421, 22.485, 27.668], [-3.04, 20.331, 27.668], [-3.758, 17.1, 27.668], [-4.476, 13.869, 27.668]]}, "run_times": ["search of a film's placings with PET-MAD (180 atoms): 110 s on 16 vCPUs (Intel Xeon).", "r²SCAN+rVV10 relaxation of a slab, 5 runs (60 to 180 atoms): 39 to 1,108 s each on 16 vCPUs (AMD EPYC, Intel Xeon).", "r²SCAN+rVV10 levels of a slab (180 atoms): 106 s on 16 vCPUs (AMD EPYC)."]}